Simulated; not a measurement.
{"formula": "Pt2MnAl", "space_group": "P4/mmm", "property": "plasma frequency and Fermi velocity", "method": {"name": "r²SCAN", "program": "The DFT code and BoltzTraP2 26.3.1", "known_error": "In our tests on 28 metals, its plasma frequencies missed the measured ones by 13% in the median and were mostly too high, most of all in the magnets Fe and FeSn, at 1.7 and 2.6 times the measured."}, "notes": ["BoltzTraP2 interpolated the bands from 175 irreducible k-points. The sums over the Fermi surface are at 300 K, without spin–orbit coupling. The plasma frequency is Drude's, unscreened. All electrons are taken to have one mean free path λ, which isn't calculated. Correlations that make electrons heavier are left out.", "These are the figures of the magnetic order that is given, and can change much with that order.", "The remaining notes are on the crystal's structure and ground state.", "r²SCAN can give a metal moments that are too large, or that the real one lacks, and can choose the wrong order."], "structure": {"cell": {"a": 4.019, "c": 3.591}, "sites": [["Pt", "2e", 0, 0.5, 0.5], ["Mn", "1a", 0, 0, 0], ["Al", "1c", 0.5, 0.5, 0]], "relaxed_in": "r²SCAN", "starting_structure": "a calculated one from the Open Quantum Materials Database"}, "values": {"plasma_frequency_eV": 4.81, "rms_fermi_velocity_1e5_m_per_s": 8.52, "resistivity_times_mean_free_path_1e-16_ohm_m2": 18.9, "lowest_plasma_frequency_eV": 3.17, "highest_plasma_frequency_eV": 7.01, "resistivity_times_mean_free_path_along_best_axis_1e-16_ohm_m2": 9.32, "resistivity_times_mean_free_path_along_worst_axis_1e-16_ohm_m2": 38.8}, "ground_state": {"method": "r²SCAN", "program": "dft", "energy_above_hull_meV_per_atom": 20, "magnetic_order": "antiferromagnetic"}, "notes_on_the_results": {"notes": ["The plasma frequency is 3.17 eV in the ab plane and 7.01 along c, with a root mean square of 4.81. On their own k-mesh, these sums have 0.18 states per eV and atom at the Fermi level.", "The resistivity times λ is 38.8 × 10⁻¹⁶ Ω m² in the ab plane and 9.32 along c, with a harmonic mean of 18.9."]}, "run_times": {"this_property": ["r²SCAN single point with band energies, 3 runs (8 atoms, 720 k-points, spin-polarised): from 12 s (bands at 75 k-points) to 37 s (bands at 175 k-points) on 16 vCPUs (Intel Xeon), summing to 80 s.", "BoltzTraP2, band interpolation and Boltzmann transport, 2 runs (8 atoms): 13 s (10 bands, 75 irreducible k-points) and 14 s (12 bands, 175 irreducible k-points) on 4 vCPUs (AMD EPYC).", "Together these used 23 vCPU-minutes."]}}